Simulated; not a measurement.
{"material": "amorphous Si₆₀H₂₇C₁₃ at 1.908 g/cm³", "nominal_atomic_percent": {"C": 13.0, "H": 27.0, "Si": 60.0}, "how_its_cells_were_made": "Learned potentials (NEPs) cooled 6 melts of about 123 atoms (starting temperature 2700 to 3200 K) at 5.9 to 110 K/ps, at the stated density. Of several coolings of each, the amorphous one of lowest energy was annealed by the learned potential PET-MAD. The amorphous ones were 6 from NEP89. VASP, in r²SCAN+rVV10 without spin, then relaxed each glass's atoms at 0 K. Springs hindered gas molecules from forming while it was hot. The density is an input. So fast a quench leaves far more dangling bonds than a real film has, and the composition may really crystallise or unmix.", "caution": "Some of these results are doubtful; see the notes after them.", "remarks": ["Some of these results are doubtful; see the notes after them."], "cell": "Number 1 of 6. One cell's values scatter about the glass's.", "atoms_in_the_cell": {"C": 16, "H": 34, "Si": 75}, "structure": {"method": "A learned potential's quench, last relaxed in r²SCAN+rVV10 by our DFT code.", "cubic_cell_side_angstrom": 12.662, "positions_angstrom": {"C": [[8.27, 1.72, 9.78], [7.72, 2.73, 9.08], [4.97, 2.13, 12.08], [8.44, 8.22, 0.17], [7.42, 12.07, 11.67], [10.11, 11.72, 6.75], [10.71, 10.26, 4.04], [10.33, 0.42, 7.4], [10.63, 9.77, 10.29], [7.57, 9.78, 3.12], [5.95, 0.3, 2.45], [6.33, 2.3, 12.19], [9.81, 6.07, 10.05], [11.37, 2.13, 9.23], [10.95, 3.57, 8.74], [6.99, 5.35, 8.14]], "H": [[5.74, 12.34, 3.32], [10.16, 9.41, 4.44], [8.12, 2.93, 8.07], [9.81, 9.16, 10.67], [7.37, 11.77, 0.05], [10.07, 10.92, 7.49], [11.52, 9.88, 3.4], [9.13, 11.69, 6.24], [6.48, 11.79, 11.19], [9.49, 8.5, 0.31], [8.44, 9.15, 2.92], [10.04, 10.85, 3.41], [7.78, 4.58, 11.91], [8.08, 7.72, 1.07], [8.06, 5.19, 7.96], [8.22, 11.49, 11.18], [10.28, 10.32, 9.41], [7.85, 9.12, 12.65], [8.34, 7.55, 11.98], [7.11, 10.03, 2.16], [9.07, 5.37, 10.45], [10.16, 12.46, 10.1], [9.88, 1.2, 6.77], [7.89, 8.77, 8.4], [10.27, 8.12, 7.04], [7.03, 0.43, 2.35], [9.39, 6.55, 9.16], [9.47, 11.55, 1.57], [5.47, 1.27, 2.58], [6.86, 6.3, 8.67], [5.56, 12.48, 1.56], [9.98, 6.85, 10.8], [9.87, 3.66, 8.87], [7.91, 10.71, 3.58]], "Si": [[3.01, 12.28, 7.53], [9.88, 0.93, 9.18], [6.47, 3.41, 5.11], [4.96, 9.23, 9.8], [0.22, 9.61, 6.26], [9.64, 1.75, 0.24], [5.87, 10.25, 6.22], [4.42, 8.68, 2.82], [0.91, 9.93, 8.52], [1.7, 4.02, 3.34], [6.27, 3.94, 9.16], [6.06, 5.34, 6.53], [7.04, 3.89, 0.36], [11.91, 4.21, 3.47], [6.73, 12.3, 7.33], [11.43, 11.26, 5.46], [3.06, 9.02, 8.4], [0.47, 12.28, 10.99], [5.37, 4.95, 3.7], [0.98, 12.2, 8.69], [3.56, 10.2, 6.44], [8.64, 3.41, 4.11], [12.59, 8.9, 12.42], [11.6, 2.94, 12.39], [12.64, 6.84, 8.6], [5.64, 1.39, 5.98], [12.25, 8.75, 10.04], [5.28, 5.03, 1.37], [3.87, 3.54, 0.23], [11.44, 5.19, 9.68], [11.16, 5.72, 5.4], [2.4, 2.34, 1.75], [3.9, 0.89, 11.04], [1.42, 2.01, 4.74], [6.3, 8.93, 4.25], [10.78, 2.62, 4.86], [2.71, 3.23, 7.92], [12.11, 1.06, 7.81], [3.29, 1.43, 6.09], [0.7, 2.78, 6.76], [6.44, 9.08, 8.13], [2.67, 10.35, 2.63], [12.6, 1.86, 10.63], [2.08, 9.63, 0.39], [12.37, 0.23, 2.17], [1.52, 6.3, 1.86], [5.04, 7.35, 0.92], [3.22, 5.32, 4.67], [11.39, 10.81, 11.73], [7.75, 1.25, 11.52], [2.63, 7.39, 3.73], [2.85, 7.39, 0.12], [6.83, 6.62, 4.67], [2.04, 9.42, 4.77], [10.32, 5.4, 2.12], [11.64, 7.65, 6.63], [12.13, 0.64, 4.45], [0.09, 2.46, 1.63], [2.06, 12.59, 1.88], [8.9, 3.45, 1.74], [12.44, 5.01, 11.82], [2.11, 4.39, 11.56], [9.09, 5.75, 4.19], [3.07, 6.28, 10.6], [3.61, 5.28, 7.01], [10.53, 12.26, 0.79], [4.84, 0.11, 8.93], [11.37, 3.9, 6.85], [2.41, 11.99, 12.26], [5.17, 5.03, 11.0], [4.94, 2.28, 8.04], [2.37, 6.81, 8.41], [12.06, 6.69, 0.82], [5.29, 7.35, 11.23], [2.21, 2.5, 10.16]]}}, "density": {"method": "It's an input.", "g_per_cm3": 1.91}, "pressure": {"method": "The static pressure at that density, in r²SCAN+rVV10 by our DFT code.", "known_error": "It was within 1.5 GPa of VASP's in 19 films. It depends on the quench, and isn't a prediction of a deposited film's stress.", "gpa": -1.4}, "thermal_conductivity": {"method": "Calculated by the harmonic theory of Allen and Feldman, in r²SCAN+rVV10 without spin, by our plane-wave PAW DFT code. That relaxed the cell's atoms again at its volume, to 0.003 eV/Å, and found its force constants by perturbation theory, at 500 eV and the k-point (¼, ¼, ¼). They were interpolated to 4×4×4 wavevectors. The long-ranged forces of the Born charges are left out in this cell, where the filled and empty levels at that k-point, which may be a defect's, lie within 0.5 eV, and the levels there are smeared by 0.05 eV. A mode's diffusivity sums its couplings to the others by the heat flux, and we gave that sum's delta function a Gaussian's standard deviation of 1.1 meV, which is four spacings of the lower half of the modes. The modes have Bose–Einstein statistics, and the structure is frozen at every temperature. Anharmonicity, the long free paths of sound waves, any electrons' heat and a film's interfaces are left out.", "known_error": "It failed its check, and can read far too low. For 17 films of silicon nitride, silicon and carbon at room temperature, it gave a median 0.7 of the measured value, and 0.4 to 1.0 for eight in ten. It told them apart no better than one constant does. Hydrogenated silicon came out at a third of the measured value, and a bulk diamond-like carbon at under a tenth. Three carbon films read 0.8 to 1.5 at room temperature, and 0.4 to 0.9 at 100 K.", "at_300_k_w_per_m_k": 0.528, "along_x_y_and_z_at_300_k_w_per_m_k": [0.48, 0.529, 0.576], "by_temperature_w_per_m_k": {"100 K": 0.33, "150 K": 0.425, "200 K": 0.478, "250 K": 0.509, "300 K": 0.528, "400 K": 0.55, "500 K": 0.561, "600 K": 0.567}}, "notes_on_the_results": {"caution": ["Some or all of this glass's cells have partly unmixed, into domains about as wide as a cell. So the values can depend on the cell's size, and needn't be a uniform glass's."], "remarks": ["The cells together hold free molecules, which a real film might lose: 7 CH4."]}, "run_times": ["r²SCAN+rVV10 relaxation, perturbation theory and Allen–Feldman sums in our DFT code (125 atoms): 1,812 s on 16 vCPUs (AMD EPYC)."]}